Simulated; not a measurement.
{"formula": "Sr(SH)Cl", "space_group": "C2/m", "property": "effective masses", "method": {"name": "r²SCAN+rVV10 without spin–orbit coupling or phonons, as the bare bands' conductivity masses, averaged over each edge's carriers at 300 K", "program": "The DFT code and BoltzTraP2 26.3.1", "known_error": "We have no test on bands as narrow as its holes', whose masses depend strongly on the functional, and whose real carriers often hop as small polarons, while in our tests the electrons' masses of 12 semiconductors were 8% off HSE06's."}, "notes": ["The layers lie in the bc plane.", "A carrier's mass is the harmonic mean over directions.", "The distance to the next band is the least at one k-point, among the states within 0.1 eV of the edge.", "Values are capped at 50 mₑ. A heavier mass is only rough, and the interpolation's noise can make it far too light.", "Coordinates of k are in the reciprocal axes of the conventional cell.", "The remaining notes are on the crystal's structure and ground state.", "The gap in r²SCAN+rVV10 is typically 20 to 30% too narrow, by our tests."], "caution": "Some of these results are doubtful; see the notes after them.", "structure": {"cell": {"a": 11.833, "b": 4.501, "c": 7.897, "beta": 103.2}, "sites": [["Sr", "4i", 0.2279, 0, 0.2342], ["H", "4i", 0.4842, 0, 0.6386], ["S", "4i", 0.3681, 0, 0.6029], ["Cl", "4i", 0.1334, 0, 0.8614]], "relaxed_in": "r²SCAN+rVV10", "starting_structure": "a calculated one, made by putting other elements into a structure from the Materials Project or the Crystallography Open Database and relaxing it with the learned potential PET-OMat"}, "values": {"electron_mass_mₑ": 0.93, "electron_masses_by_direction_mₑ": {"at 2° from c": 0.69, "along b": 1.0, "at 2° from the normal to the bc plane": 1.3}, "electron_mass_within_layers_mₑ": 0.82, "electron_density_of_states_mass_mₑ": 2.1, "effective_density_of_conduction_states_at_300_K_per_cm3": 7.5e+19, "conduction_bottom_at": "zone-boundary point k = (0.5, 0.5, −0.5)", "distance_to_the_next_conduction_band_eV": 0.72, "hole_mass_mₑ": 4.8, "hole_masses_by_direction_mₑ": {"along b": 1.9, "along a": 9.4, "normal to the ab plane": "over 50"}, "hole_mass_within_layers_mₑ": 3.8, "hole_density_of_states_mass_mₑ": 8.4, "effective_density_of_valence_states_at_300_K_per_cm3": 6.1e+20, "valence_top_at": "zone-boundary point k = (1, 0, 0)", "distance_to_the_next_valence_band_eV": 0.33}, "ground_state": {"method": "r²SCAN+rVV10", "program": "dft", "energy_above_hull_meV_per_atom": 72, "magnetic_order": "none"}, "notes_on_the_results": {"notes": ["Holes, whose edge lies at the zone-boundary point k = (1, 0, 0): 1.92 mₑ along b, 9.45 along a and 1000 normal to the ab plane, with a harmonic mean of 4.77. Within the layers the mass runs from 1.92 mₑ along b to 150 along c, with a harmonic mean of 3.79, or 3.69 with the heavier counted as 50. Their density-of-states mass, with all bands and valleys, is 8.40 mₑ. At the edge's own wavevector, the next band lies 0.47 eV lower. Among the states within 0.1 eV of the edge, that vertical distance falls to about 0.33 eV.", "HSE06 puts the conduction bottom at Γ, so the electrons' masses may differ from these."]}, "run_times": {"this_property": ["r²SCAN+rVV10 single point with band energies, 5 runs (8 atoms, 50 k-points): from 6 s (bands at 86 k-points) to 17 s (bands at 320 k-points) on 16 vCPUs (Intel Xeon), summing to 53 s.", "BoltzTraP2, band interpolation and Boltzmann transport (8 atoms, 4 bands, 608 irreducible k-points): 7 s on 4 vCPUs (AMD EPYC).", "Together these used 15 vCPU-minutes."]}}